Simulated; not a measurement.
{"step": "Al(N(CH3)2)F2* → AlF2* + N(CH3)2*", "face": "RhAl(110)", "about": "Part of a network of reactions for the thermal atomic layer deposition of RhAl on itself. The slab was cut from the crystal at rev-vdW-DF2's lattice (a = 2.990 Å), and is 6.4 Å thick, with its lowest 50% of atoms held and Al and Rh outermost. In rev-vdW-DF2 it had the lowest surface energy of 8 endings of 5 low-index faces that aren't polar, each in its smallest cell, at chemical potentials midway between those of the film's equilibria with its two neighbouring solids. In rev-vdW-DF2's tests of this slab with Cl, CO and an adatom, a finer k-mesh than the energies' moved an energy of adsorption by up to 0.04 eV (2.3%), a wider cell (where the site was the same) by 0.009 eV (0.5%), and more held layers by 0.06 eV (3.7%), where the percentages are of those energies' mean size.", "method": "Plane-wave PAW DFT in our DFT code. rev-vdW-DF2 made the structures and vibrations, from starts that learned potentials proposed, and r²SCAN+rVV10, optB88-vdW and RPBE are single points on those structures. optB88-vdW is close kin to rev-vdW-DF2, so their agreement shows little, and RPBE has no dispersion, so it binds large fragments too weakly. A star marks what is adsorbed. Each fragment is alone in its cell on a clean face, where a film that grows is crowded and rough. Energies are electronic, with no zero-point energy unless they say so. The slab is Al32Rh32, with its lowest 32 atoms held, in a cell of 1.01 nm² by 25 Å, with a dipole correction. Its k-mesh is 2×2 shifted for structures and 3×3 for energies, which are extrapolated from a Gaussian smearing of 0.2 eV. Each energy had a search for lower electronic states. rev-vdW-DF2's also tested for a magnet, and the other methods have spin only where it found one. Wavenumbers are with the slab held still, so by the reduced mass the stretch of a bond to one of its atoms is too low, by up to about half where that atom is much the lighter. Reactants and products are each at their lowest found, and apart, from runs that aren't among those timed here. Free molecules and solids were relaxed in rev-vdW-DF2 too, in cells and meshes of their own, and each method has one cutoff for them and the slab. Atoms count as bonded within 1.22 times the sum of their covalent radii plus 0.1 Å, and hollows of different stacking aren't told apart.", "search": "The learned potential PET-MAD began 18 scans and 40 guesses with the bonds half made, and refined the lowest, which it also tried at 24 other places. Another learned potential climbed from 32 copies of the lowest tops. DFT tried 3 of the lowest paths, and a lower one may exist. Moves between sites and conformers are taken to be faster than the step. One calculator jumped between all these structures, which is the likely cause of any warning on its trajectory's energy.", "known_errors": ["Against 15 barriers of small molecules on Ru, Rh, Ir and NiAl, derived from measurements (three are those of functionals that match molecular beams, one of them RPBE), the mean absolute error was 0.41 eV (46% of the mean size) in rev-vdW-DF2, 0.50 (55%) in r²SCAN+rVV10, 0.35 (39%) in optB88-vdW and 0.16 (18%) in RPBE. On average rev-vdW-DF2 put the 7 from the gas 0.56 eV (77%) too low, the 5 splittings on the surface 0.29 eV (31%) too low and the 3 recombinations 0.28 eV (22%) too high. In rev-vdW-DF2, 29 differences between them of over 0.2 eV (0.87 on average) were 58% off, and 86% had the right sign. So rev-vdW-DF2 missed our pass mark (0.2 eV and 25%, with differences under 50% off and 85% right in sign). RPBE met it. Trends between faces are barely tested. No measured case had a halogen, a precursor or a large ligand, or was on Mo or a silicide.", "In all 26 whole reactions that were checked against tabulated enthalpies (of metal halides, carbonyls and RuO₄), all four methods put the way from the gaseous precursor to the film too far uphill, by a mean 1.6 to 1.9 eV a molecule (47% to 57% of the mean size). Their spread doesn't show this error, and how it's shared among the steps is unknown.", "A random 162 steps were searched again on PET-MAD alone, about three times as hard and from another seed. In rev-vdW-DF2 its top was over 0.1 eV lower (about 14% of a typical barrier) in 24, and that much higher in 11. Only 10 of the lower ones were converged saddles that lead to the products, and those were at most 0.5 eV lower.", "As a test of the program alone, VASP made r²SCAN+rVV10 single points on the same structures for 1099 steps of smaller fragments without spin. Its barriers differed from our DFT code's by a mean 0.004 eV (0.6% of their mean size), and by at most 0.03."], "outcome": "The top is a saddle that was converged on DFT's forces, with a negative curvature along its mode. DFT relaxations from its two sides gave the structures before and after it. Those could stop at 0.05 eV/Å, so either may be a shelf and no true minimum.", "top_above_the_reactants_eV": {"rev-vdW-DF2": 0.78, "r²SCAN+rVV10": 0.78, "optB88-vdW": 0.84, "RPBE": 0.86, "range": "0.08 eV, 10% of their mean size (0.06 eV without RPBE)"}, "top_above_the_free_molecule_eV": {"rev-vdW-DF2": -1.63, "r²SCAN+rVV10": -1.93, "optB88-vdW": -1.67, "RPBE": -0.39, "range": "1.54 eV, 110% of their mean size (0.30 eV without RPBE)", "signs": "agree"}, "reaction_energy_eV": {"rev-vdW-DF2": 0.41, "r²SCAN+rVV10": 0.42, "optB88-vdW": 0.52, "RPBE": 0.46, "range": "0.11 eV, 24% of their mean size (0.11 eV without RPBE)", "signs": "agree"}, "rates": {"about": "By transition-state theory, at kT/h over the highest in free energy of the top and the two sides, with no tunnelling, diffusion or count of equivalent paths. Where two fragments meet, a constant is per site, and is to be multiplied by both coverages. The adsorbate's atoms vibrate harmonically on a rigid slab, with imaginary modes and those under 50 cm⁻¹ raised to that, which understates the entropy of what is loosely bound.", "°C": [200, 300, 400], "forward": {"rev-vdW-DF2_zero_point_change_to_the_top_eV": -0.05, "rev-vdW-DF2_prefactor_over_the_top_at_300_°C_per_s": "8.8e+12", "log10_rate_constant_per_s": {"rev-vdW-DF2": [5.1, 6.5, 7.5], "r²SCAN+rVV10": [5.1, 6.5, 7.5], "optB88-vdW": [4.5, 6.0, 7.1], "RPBE": [4.3, 5.8, 6.9], "range": [0.8, 0.7, 0.6], "range_without_RPBE": [0.6, 0.5, 0.4]}}, "backward": {"rev-vdW-DF2_zero_point_change_to_the_top_eV": -0.01, "rev-vdW-DF2_prefactor_over_the_top_at_300_°C_per_s": "4.5e+12", "log10_rate_constant_per_s": {"rev-vdW-DF2": [8.7, 9.4, 9.9], "r²SCAN+rVV10": [8.8, 9.5, 10.0], "optB88-vdW": [9.2, 9.8, 10.3], "RPBE": [8.5, 9.2, 9.7], "range": [0.7, 0.6, 0.6], "range_without_RPBE": [0.5, 0.4, 0.4]}}, "from_the_gas": {"about": "Of an ideal gas that is trapped at every collision, and then either leaves or takes this step, on 15 sites a nm².", "collisions_per_site_and_s_at_10_Pa": [7700.0, 7000.0, 6500.0], "log10_chance_per_collision": {"rev-vdW-DF2": [0.0, 0.0, 0.0], "r²SCAN+rVV10": [0.0, 0.0, 0.0], "optB88-vdW": [0.0, 0.0, 0.0], "RPBE": [-1.5, -2.1, -2.5], "range": [1.5, 2.1, 2.5], "range_without_RPBE": [0.0, 0.0, 0.0]}}}, "in_rev-vdW-DF2": {"apart": {"Al(N(CH3)2)F2*": "Al to 2 Al and 1 Rh; N to 1 Al; F to 1 Al", "AlF2*": "Al to 2 Al and 2 Rh; F to 1 Al", "N(CH3)2*": "N to 1 Al and 1 Rh"}, "along_the_path": {"before": {"eV_against_the_top_on_the_structures_mesh": -0.82, "parting_Al1–N6_Å": 1.96, "bonded": "Al to 2 Al and 1 Rh; N to 1 Al; F to 1 Al"}, "top": {"eV_against_the_top_on_the_structures_mesh": 0.0, "parting_Al1–N6_Å": 2.86, "bonded": "Al to 2 Al and 1 Rh; N to 1 Al; F to 1 Al"}, "after": {"eV_against_the_top_on_the_structures_mesh": -0.51, "parting_Al1–N6_Å": 4.69, "bonded": "Al to 2 Al and 2 Rh; N to 1 Al and 1 Rh; F to 1 Al"}}, "at_the_top": {"bonds_to_the_slab_Å": {"Al1–Rh(s)": [2.35], "Al1–Al(s)": [2.86, 2.91], "N6–Al(s)": [1.92], "F12–Al(s)": [1.99]}, "own_bonds_Å": {"C2–N6": 1.47, "N6–C7": 1.47, "Al1–F11": 1.66, "Al1–F12": 1.79}, "bader_charge_e": -0.32, "bader_charges_e": {"Al1": 2.15, "C2": 0.32, "N6": -1.31, "C7": 0.3, "F11": -0.88, "F12": -0.95}, "work_function_eV": {"clean": 5.05, "with_it": 4.94}, "d_band_centre_of_the_bonded_atoms_when_clean_eV": -1.61, "largest_move_of_a_slab_atom_Å": 0.14, "wavenumbers_cm-1": "173i 58 84 89 123 159 177 188 223 231 245 260 281 319 325 477 531 816 898 1013 1065 1110 1115 1198 1357 1380 1400 1425 1434 1451 2745 2887 2905 2942 2949 2956", "structure_Å": "Al1 0.00 0.00 2.09; C2 3.21 -0.88 2.60; H3 4.27 -0.87 2.91; H4 3.06 -1.77 1.94; H5 2.60 -1.05 3.51; N6 2.83 0.35 1.91; C7 2.98 1.49 2.83; H8 2.65 2.42 2.35; H9 2.36 1.35 3.73; H10 4.03 1.62 3.15; F11 -0.04 0.51 3.67; F12 0.39 -1.75 2.09; Al(s) 2.11 0.48 0.14; Al(s) 0.40 -2.05 0.13; Rh(s) -0.49 0.48 -0.16"}}, "notes": ["No barrier was sought between the gas and its adsorbed state."], "run_times": ["a search for a fragment's poses with the learned potential PET-MAD (76 atoms): 468 s on 16 vCPUs (Intel Xeon).", "a search for a step's saddles with the learned potential PET-MAD (76 atoms): 487 s on 16 vCPUs (Intel Xeon).", "rev-vdW-DF2 search for a saddle and its ends in our DFT code, with the learned potential PET-MAD choosing the steps (76 atoms): 472 s on 16 vCPUs (AMD EPYC).", "rev-vdW-DF2 relaxation of a slab in our DFT code (64 atoms): 21 s on 16 vCPUs (AMD EPYC).", "rev-vdW-DF2 single point on a slab in our DFT code, with a search for lower electronic states, 3 runs (64 to 76 atoms): 12 to 173 s each on 16 vCPUs (AMD EPYC).", "r²SCAN+rVV10 single point on a slab in our DFT code, with a search for lower electronic states, 2 runs (64 to 76 atoms): 72 to 158 s each on 16 vCPUs (AMD EPYC, Intel Xeon).", "optB88-vdW single point on a slab in our DFT code, with a search for lower electronic states, 2 runs (64 to 76 atoms): 21 to 88 s each on 16 vCPUs (AMD EPYC, Intel Xeon).", "RPBE single point on a slab in our DFT code, with a search for lower electronic states, 2 runs (64 to 76 atoms): 18 to 27 s each on 16 vCPUs (AMD EPYC).", "searches for saddles and their ends with a learned potential, and not DFT (76 atoms): 7 s on one shared H100.", "rev-vdW-DF2 force constants of an adsorbate by finite differences in our DFT code, 2 runs (76 atoms): 393 to 413 s each on 16 vCPUs (AMD EPYC)."]}